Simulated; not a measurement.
{"formula": "Ba2Ga7Ge", "space_group": "P-4m2", "property": "electric field gradients and quadrupole couplings", "method": {"name": "r²SCAN", "program": "dft", "known_error": "In our tests on 74 crystals, 83 quadrupole couplings of various elements lay typically 10% from the measured ones, and within 25% four times in five, though small ones can be far off."}, "notes": ["The gradients are for atoms at rest. Vzz is the tensor's principal value of largest size. A coupling is the size of eQVzz/h, for the isotope's tabulated quadrupole moment Q (Stone, IAEA, INDC(NDS)-0833, 2021). A site's number counts its element's sites in the structure's order."], "caution": "Some of these results are doubtful; see the notes after them.", "values": {"sites": {"Ba": {"Vzz_1e21_V_per_m2": 2.79, "asymmetry": 0.42, "isotope": "137Ba", "quadrupole_coupling_size_MHz": 15.9, "highest_NQR_line_MHz": 8.2}, "Ga1": {"Vzz_1e21_V_per_m2": -5.87, "asymmetry": 0.0, "Vzz_axis": "along c", "isotope": "69Ga", "quadrupole_coupling_size_MHz": 24.3, "highest_NQR_line_MHz": 12.1}, "Ga2": {"Vzz_1e21_V_per_m2": -6.24, "asymmetry": 0.0, "Vzz_axis": "along c", "isotope": "69Ga", "quadrupole_coupling_size_MHz": 25.8, "highest_NQR_line_MHz": 12.9}, "Ga3": {"Vzz_1e21_V_per_m2": -6.28, "asymmetry": 0.0, "Vzz_axis": "along c", "isotope": "69Ga", "quadrupole_coupling_size_MHz": 26.0, "highest_NQR_line_MHz": 13.0}, "Ga4": {"Vzz_1e21_V_per_m2": 3.54, "asymmetry": 0.08, "Vzz_axis": "at right angles to c", "isotope": "69Ga", "quadrupole_coupling_size_MHz": 14.6, "highest_NQR_line_MHz": 7.32}, "Ga5": {"Vzz_1e21_V_per_m2": -0.19, "asymmetry": 0.25, "Vzz_axis": "along c (towards a neighbouring Ga)", "isotope": "69Ga", "quadrupole_coupling_size_MHz": 0.788, "highest_NQR_line_MHz": 0.398}, "Ge": {"Vzz_1e21_V_per_m2": -10.8, "asymmetry": 0.0, "isotope": "73Ge", "quadrupole_coupling_size_MHz": 51.3, "highest_NQR_line_MHz": 8.55}}}, "structure": {"cell": {"a": 4.61, "c": 10.599}, "sites": [["Ba", "2g", 0, 0.5, 0.2505], ["Ga", "1a", 0, 0, 0], ["Ga", "1b", 0.5, 0.5, 0], ["Ga", "1c", 0.5, 0.5, 0.5], ["Ga", "2g", 0, 0.5, 0.6267], ["Ga", "2g", 0, 0.5, 0.8723], ["Ge", "1d", 0, 0, 0.5]], "relaxed_in": "r²SCAN", "starting_structure": "a calculated one from the Alexandria database"}, "ground_state": {"method": "r²SCAN", "program": "dft", "energy_above_hull_meV_per_atom": 21, "magnetic_order": "none"}, "notes_on_the_results": {"notes": ["At Ga5, a coarser mesh of k-points changes the gradient by 8%.", "By Löwdin's projections, Ga1's p orbital along the axis of Vzz holds 0.74 electrons, and the two across it 0.60 each on average; Ga2's p orbital along the axis of Vzz holds 0.74 electrons, and the two across it 0.60 each on average; Ga3's p orbital along the axis of Vzz holds 0.75 electrons, and the two across it 0.61 each on average. These counts move charge from anions to cations, so they compare only between sites with like neighbours, and to about 0.03 electron. In our tests an imbalance of under 0.2 electron followed the gradient poorly.", "At Ba and Ge, a coarser mesh of k-points may change the gradient by up to a quarter, or by 0.04 × 10²¹ V/m² where it is small."]}, "run_times": {"this_property": ["r²SCAN single point with electric field gradients (10 atoms, 1,800 k-points): 27 s on 16 vCPUs (AMD EPYC).", "r²SCAN single point with electric field gradients (10 atoms, 784 k-points): 53 s on 4 vCPUs (AMD EPYC).", "r²SCAN single point (10 atoms, 384 k-points): 39 s on 4 vCPUs (AMD EPYC).", "Together these used 13 vCPU-minutes."]}}